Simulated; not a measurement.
{"formula": "CaZnO2", "space_group": "P3_121", "property": "Seebeck coefficient against doping and temperature", "of": {"carriers": "electrons"}, "method": {"name": "Boltzmann equation at a constant relaxation time, on r²SCAN's bands with spin–orbit coupling", "program": "The DFT code and BoltzTraP2 26.3.1", "known_error": "In our only tests with gaps over 1 eV in r²SCAN, on three oxides and TiCoSb, whose gaps reach 2.2 eV, it fell short of all 14 measured coefficients, typically by a third."}, "notes": ["BoltzTraP2 interpolated the bands from 106 k-points that symmetry leaves distinct, and misses further points near the edges by about 1 meV.", "Each mass is that of one parabolic band with as many electrons and the same conductivity or Seebeck coefficient.", "The values without an axis are for grains of all orientations side by side.", "While one sign of carrier conducts, the coefficient depends on how the relaxation time changes with energy, and not on its length. The second set of values has scattering in proportion to the density of states, which in doped crystals missed measurements by more, nearly always falling short, and sometimes had the wrong sign.", "The highest power factor is sought among the dopings of 10¹⁷ to 10²¹ per cm³ that give the coefficient the carriers' own sign, and leave the Fermi level within 0.5 eV of the gap.", "Doping only moves the Fermi level in the static crystal's bands, which is crude at 10²¹ per cm³. Phonon drag and polarons are left out, and whether the crystal can be so doped or so heated isn't calculated.", "The remaining notes are on the crystal's structure and ground state.", "The gap in r²SCAN is typically 20 to 30% too narrow, by our tests."], "caution": "Some of these results are doubtful; see the notes after them.", "values": {"net_doping_per_cm3": [1e+18, 1e+19, 1e+20, 1e+21], "seebeck_coefficient_microvolt_per_K": {"300 K": [-376, -188, -56, null], "600 K": [-466, -272, -106, null], "900 K": [-520, -324, -145, null]}, "seebeck_coefficient_with_scattering_by_density_of_states_microvolt_per_K": {"300 K": [-327, -147, -35, null], "600 K": [-417, -225, -71, null], "900 K": [-470, -274, -103, null]}, "seebeck_coefficient_by_axis_microvolt_per_K": {"a": {"300 K": [-376, -188, -56, null], "600 K": [-466, -272, -105, null], "900 K": [-520, -324, -145, null]}, "c": {"300 K": [-376, -188, -56, null], "600 K": [-466, -272, -106, null], "900 K": [-520, -324, -145, null]}}, "conductivity_over_relaxation_time_1e18_per_ohm_m_s": {"300 K": [0.069, 0.69, 6.5, null], "600 K": [0.067, 0.67, 6.4, null], "900 K": [0.065, 0.65, 6.3, null]}, "conductivity_over_relaxation_time_by_axis_1e18_per_ohm_m_s": {"a": {"300 K": [0.068, 0.67, 6.4, null], "600 K": [0.066, 0.66, 6.3, null], "900 K": [0.064, 0.64, 6.2, null]}, "c": {"300 K": [0.072, 0.71, 6.7, null], "600 K": [0.07, 0.69, 6.6, null], "900 K": [0.068, 0.67, 6.5, null]}}, "fermi_level_above_the_conduction_band_bottom_eV": {"300 K": [-0.05, 0.02, 0.19, null], "600 K": [-0.15, -0.02, 0.17, null], "900 K": [-0.27, -0.09, 0.15, null]}, "conductivity_mass_in_electron_masses": {"300 K": [0.41, 0.41, 0.43, null], "600 K": [0.42, 0.42, 0.44, null], "900 K": [0.43, 0.43, 0.45, null]}, "seebeck_mass_in_electron_masses": {"300 K": [0.4, 0.4, 0.41, null], "600 K": [0.4, 0.41, 0.41, null], "900 K": [0.41, 0.41, 0.42, null]}, "highest_power_factor_over_relaxation_time_1e10_W_per_m_K2_s": {"300 K": 2.6, "600 K": 7.3, "900 K": 13}, "doping_at_that_power_factor_per_cm3": {"300 K": 2e+19, "600 K": 7e+19, "900 K": 1e+20}, "seebeck_coefficient_at_that_power_factor_microvolt_per_K": {"300 K": -131, "600 K": -131, "900 K": -135}, "gap_of_these_bands_eV": 2.91}, "structure": {"cell": {"a": 5.466, "c": 6.373}, "sites": [["Ca", "3a", 0.355, 0, "1/3"], ["Zn", "3b", 0.395, 0, "5/6"], ["O", "6c", 0.0662, 0.6669, 0.9332]], "relaxed_in": "r²SCAN", "starting_structure": "a calculated one from the Alexandria database"}, "ground_state": {"method": "r²SCAN", "program": "dft", "energy_above_hull_meV_per_atom": 92, "magnetic_order": "none"}, "notes_on_the_results": {"notes": ["The bands have a gap of 2.91 eV, against a gap of 2.93 eV without spin–orbit coupling.", "Within 0.3 eV of their bottom, the conduction bands have minima at Γ (one valley).", "A null Seebeck coefficient at one doping is where the Fermi level would lie over 0.5 eV beyond the gap, which wasn't calculated.", "The remaining notes are on the crystal's structure and ground state.", "Another structure of this formula, one built by analogy with a form of SrZnO₂, in space group Pnma, lies 58 meV per atom below the crystal."]}, "run_times": {"this_property": ["r²SCAN+SOC single point with band energies, 3 runs (12 atoms, 72 k-points): from 10 s (bands at 18 k-points) to 31 s (bands at 70 k-points) on 16 vCPUs (Intel Xeon), summing to 62 s.", "BoltzTraP2, band interpolation and Boltzmann transport (12 atoms, 20 bands, 106 irreducible k-points): 7 s on 4 vCPUs (AMD EPYC).", "BoltzTraP2, band interpolation and search for valleys (12 atoms, 20 bands, 106 irreducible k-points): 4 s on 4 vCPUs (AMD EPYC).", "Together these used 17 vCPU-minutes."]}}